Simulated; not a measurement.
{"formula": "CsTlCaCl6", "space_group": "P312", "property": "orbital make-up of the electronic states", "method": {"name": "r²SCAN+rVV10, with Löwdin's projections of the states", "program": "our DFT code", "known_error": "In our tests on 61 crystals, our DFT code and VASP agreed within 0.05 eV on a centre and 1 point on a share nine times in ten, but another choice of orbitals often changes a share by 10 to 60% of itself, and typically moves a centre by 0.1 eV, or by 0.3 for an early metal's d and 0.7 for a metal's p."}, "notes": ["Our DFT code projects the states on free atoms' orbitals, made orthogonal by Löwdin's method, and our own script averages over energy, so counts and shares are approximate.", "A shell's centre is the mean energy of the middle 80% of its filled states, over all its element's atoms, and its marks are the means around their 10% and 90% points. Its count includes its share of the bonds, so a formally empty shell has one too.", "Energies are from the valence-band top, and states are counted down to −17 eV. A shell may have gaps between its marks, so its centre is a mean and needn't be a level. Weight in a distant band can pull a mark far out, and the centre too.", "The shares of the highest filled and the lowest empty state are means over any states that are degenerate with them. Those within 0.3 eV can differ, since a flatter band nearby can outweigh that state.", "The rest of the states lies in shells that aren't named, such as most elements' outer s, or in no orbital, as between the atoms. Most metals' empty p shells aren't projected on, so their neighbours' counts and shares take in part of that weight.", "The empty d shell of Ca is projected on for the shares, and not for the counts.", "The empty d shell of Cs isn't projected on, so the other atoms' shares take in part of that weight.", "The d shell of Ca is wide enough to take in part of the neighbours' states, so its weight in the filled states can be too high.", "These states are calculated without spin–orbit coupling, which would split Cs 5p and Tl 6p.", "The remaining notes are on the crystal's structure and ground state.", "The gap of a halide in r²SCAN+rVV10 is typically 25 to 35% too narrow, by our tests."], "structure": {"cell": {"a": 6.939, "c": 7.551}, "sites": [["Cs", "1a", 0, 0, 0], ["Tl", "1d", "1/3", "2/3", 0.5], ["Ca", "1f", "2/3", "1/3", 0.5], ["Cl", "6l", 0.0132, 0.3801, 0.2977]], "relaxed_in": "r²SCAN+rVV10", "starting_structure": "a calculated one from the Alexandria database"}, "values": {"filled_shells": {"Cs 5p": {"electrons_per_atom": 6.0, "centre_eV": -5.49, "lower_mark_eV": -5.6, "upper_mark_eV": -5.2}, "Tl 6s": {"electrons_per_atom": 1.0, "centre_eV": -5.23, "lower_mark_eV": -12.2, "upper_mark_eV": -4.5}, "Tl 6p": {"electrons_per_atom": 1.3, "centre_eV": null, "lower_mark_eV": null, "upper_mark_eV": -1.9}, "Cl 3p": {"electrons_per_atom": 5.6, "centre_eV": -0.79, "lower_mark_eV": -2.3, "upper_mark_eV": -0.1}}, "shares_within_0.3_eV_of_the_valence_band_top_percent": {"Cl 3p": 97, "Ca 3d": 1, "the rest": 2}, "shares_within_0.3_eV_of_the_conduction_band_bottom_percent": {"Cl 3p": 46, "Tl 6s": 45, "Ca 3d": 3, "the rest": 6}, "shares_of_the_highest_filled_state_percent": {"Cl 3p": 96, "the rest": 3}, "shares_of_the_lowest_empty_state_percent": {"Tl 6s": 42, "Cl 3p": 40, "Ca 3d": 4, "the rest": 15}}, "ground_state": {"method": "r²SCAN+rVV10", "program": "our DFT code", "energy_above_hull_meV_per_atom": 45, "magnetic_order": "none"}, "notes_on_the_results": {"notes": ["Part of Tl 6p lies far down, among the s bands, which pull its lower mark down to −13.2 eV, and can pull its centre too, which comes out at −6.20 eV, so neither is given as a value.", "The highest energy at which Cs 5p holds most of the states is −5.42 eV, and the next band begins 0.70 eV above that."]}, "run_times": {"this_property": ["Our DFT code, r²SCAN+rVV10 single point with density of states, 2 runs (9 atoms, 4×4×4 k-mesh, 648-point k-mesh for the density of states): 14 to 16 s each on 16 vCPUs (AMD EPYC).", "Of these, the runs added for the analysis of the shells (methods run: r²SCAN+rVV10) used 4.3 vCPU-minutes.", "Of these, the runs added for the analysis of the band edges (methods run: r²SCAN+rVV10) used 3.7 vCPU-minutes.", "A calculation may also rest on runs that weren't added for it."]}}